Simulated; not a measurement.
{"formula": "RbNa2CeCl6", "space_group": "R3", "property": "magnetic ground state among collinear orders", "method": {"name": "r²SCAN+U (U = 1 eV on Ce)", "program": "dft", "known_error": "On oxides and halides of Ce and uranium we have tested it on only two measured magnets, which are too few to give its error."}, "notes": ["The moments are spins alone, and a site's is that within a sphere whose radius is about 0.4 of its atom's shortest bond.", "The electrons with a U may settle in several states, and this is the lowest that a search found in this cell. The moment on Ce is the spin alone, without the orbital moment, which opposes the spin and is usually larger.", "In our tests on UO₂, CeO₂ and CeF₃, the gap in r²SCAN+U was about 1 to 3 eV too narrow (against the measured gaps in Chen and Kaltsoyannis, J. Phys. Chem. C 126, 11426, 2022; Lukens et al., Chemical Science, 2023; and Itoh et al., Journal of Luminescence, 2009)."], "caution": "Some of these results are doubtful; see the notes after them.", "values": {"magnetic_order": "ferromagnetic", "kind_of_order_is_decided_in_this_method": false, "net_moment_μB_per_formula_unit": 1.0, "magnetisation_T": 0.039, "site_moments_μB": {"Ce": 0.99}}, "structure": {"cell": {"a": 7.28, "c": 19.563}, "sites": [["Rb", "3a", 0, 0, 0], ["Na", "3a", 0, 0, 0.2087], ["Na", "3a", 0, 0, 0.7211], ["Ce", "3a", 0, 0, 0.5229], ["Cl", "9b", -0.0033, 0.3222, 0.1244], ["Cl", "9b", 0.0949, 0.7415, 0.2847]], "relaxed_in": "r²SCAN+U (U = 1 eV on Ce)", "starting_structure": "a calculated one from the Alexandria database"}, "ground_state": {"method": "r²SCAN+U", "program": "dft", "energy_above_hull_meV_per_atom": 40}, "notes_on_the_results": {"notes": ["The magnetic order is undecided, since the lowest states are too close to rank with confidence. One of them has opposed spins and no net moment, and the values are for another. The spins lie 7.3 Å or more apart and hardly couple, so they would be paramagnetic at all but the lowest temperatures.", "This is the lowest state found from five collinear starts. With the full k-points, and relaxed only where that promised a gain, the best other state, in which the share of Ce–Ce pairs that are opposed is none at 7.28 Å and all at 7.76 Å, lies within 0.1 meV per Ce of it."]}}